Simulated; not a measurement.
{"formula": "Ba2CaWO6", "space_group": "I4/m", "property": "point defect", "of": {"defect": "La on Ba's site"}, "method": {"name": "r²SCAN supercell at one k-point, searched from several starting structures in PBEsol, relaxed in VASP, given its energies by single points in our DFT code, corrected for its size, and set against HSE06's band edges", "program": "VASP 6.6.1 for the supercells' structures, with our DFT code for their energies, our DFT code for the band edges and the permittivity, and pydefect 0.10.1 for the correction", "known_error": "Twenty donors' levels were 0.15 eV from measured ones on average, but the seven deeper than 0.1 eV were 0.4 off and the worst 1.4; formation energies were 0.5 eV off for Schottky and Frenkel pairs, nearly all in halides, and a like calculation of neutral oxygen vacancies was 0.8 eV off. All those tests but the oxygen vacancies' had VASP's energies for the supercells, and not our DFT code's. The cells weren't relaxed again in our DFT code, which would usually change the energies only slightly. A capture's relaxation and emission peak are more sensitive to that."}, "notes": ["Charges from +1 to −1 were calculated, in a supercell of 60 atoms whose images lie 10.3 Å apart. There, at one mean-value k-point, away from Γ, VASP relaxed eleven defect structures with PBEsol, and then, with r²SCAN, the best at each charge that the defect held. A relaxation stops, often at its first step in the second functional, once it is predicted to gain under 4 meV more in the first or 8 meV in the second, and that gain is counted. One that runs out of steps may have up to 50 meV left. The size correction (after Kumagai and Oba) uses a static permittivity of 24 to 27 by axis.", "Only the nearest neighbours are listed, so longer bonds may be left out. In such a compound of W, HSE06's gap may be too wide as well as too narrow, and the levels' depths err with it. The edges' error also passes into the formation energies of charged states, and of those with a shallow or localised carrier.", "The remaining notes are on the crystal's structure and ground state.", "In a wide-gap oxide of Ti, V, Nb, Ta, Mo or W, the gap in r²SCAN is typically 0 to 15% below the measured edge of absorption, by our tests."], "caution": "Some of these results are doubtful; see the notes after them.", "values": {"host_band_gap_eV": 4.33, "stable_charges": [1, 0], "further_charges_may_be_stable": true, "transition_levels": [{"charges": "+1/0", "above_valence_band_eV": 3.73, "below_conduction_band_eV": 0.59, "kind": "electron localised at the defect"}], "formation_energy_with_fermi_level_at_valence_band_top_eV": {"+1": -3.02, "0": 0.71}, "formation_energy_with_fermi_level_in_mid_gap_eV": -0.86, "growth_for_these_energies": {"favours_the_defect": "most", "chemical_potentials_from_elements_at_0_K_eV": {"La": -3.58, "Ba": -2.75}, "in_equilibrium_with": ["elemental W", "solid Ca₃WO₆ from the Materials Project", "solid La₆WO₁₂ from the Materials Project"]}, "unpaired_electrons": {"+1": 0, "0": 1}, "capture_of_a_carrier": {"charge_before": 0, "captures": "hole", "zero_phonon_line_eV": 3.73, "relaxation_energy_eV": 0.9, "mean_phonon_energy_meV": 76, "huang_rhys_factor": 11.9, "classical_barrier_to_nonradiative_capture_eV": 2.24, "emission_peak_if_radiative_eV": 2.84, "emission_width_at_300_K_eV": 0.65}}, "structure": {"cell": {"a": 5.928, "c": 8.44}, "sites": [["Ba", "4d", 0, 0.5, 0.25], ["Ca", "2a", 0, 0, 0], ["W", "2b", 0, 0, 0.5], ["O", "4e", 0, 0, 0.2716], ["O", "8h", 0.2442, 0.2998, 0]], "relaxed_in": "r²SCAN", "starting_structure": "a measured one from the Crystallography Open Database"}, "ground_state": {"method": "r²SCAN", "program": "our DFT code", "energy_above_hull_meV_per_atom": 0, "magnetic_order": "none"}, "notes_on_the_results": {"notes": ["Aligned by the mean electrostatic potential, HSE06's valence-band top lies 0.72 eV below r²SCAN's, and its conduction-band bottom 0.35 eV above r²SCAN's, whose gap is 3.25 eV with the supercell's settings. These values leave out spin–orbit coupling, which narrows the ground state's gap by 0.02 eV. Unless it is said below, a deep level stays put while those edges move, so its depth changes by that edge's shift.", "The formation energies and levels are from single points in our DFT code with r²SCAN, at the same k-point, on the structures that VASP relaxed: the perfect cell's and the defect's at charges of +1 and 0, and also as the trapped electron distorts it. The elements' energies are our DFT code's too, as the chemical potentials are. The structures, the spins, the orbitals that decide which states count and the relaxation that follows a capture are VASP's. So are r²SCAN's own gap and band edges above, and the energy by which the perfect crystal traps a carrier, which therefore compares only roughly with the energies here.", "At the level (+1/0) the electron is localised on a single W (one with 6 O neighbours). Its energy is taken from the orbital that it fills, in the distorted cell with that orbital empty, since r²SCAN would spread it out, and moves with the conduction-band bottom from r²SCAN to HSE06. It isn't known whether the defect can turn negative, since no starting structure put a second electron into the first one's distortion.", "At a charge of +1, it has 11 O at 2.51 to 3.29 Å, where Ba had 12 O at 2.82 to 3.15 Å (of which 1 O is now 3.22 Å away). At a charge of 0 the defect has the localised electron. 71% of its orbital is on one W, with 13% in all on two O nearby. The W's 6 bonds to O, of 1.91 to 1.97 Å, change by between −0.01 and +0.08 Å. Farther out, one La at 3.53 Å moves most, by 0.17 Å inwards.", "At a charge of 0 the defect can capture a hole from the valence-band top, which frees 3.73 eV. The atoms then move, by 3.0 amu^½ Å in mass-weighted distance, and give 0.90 eV to phonons, so the emission peaks at 2.84 eV. Of that relaxation, 0.35 eV is the correction for the cell's size, mostly for the ions' polarisation beyond it. The motion and its forces are only those within the cell. By the forces that set off that motion, the phonons' mean energy is 76 meV, and so the Huang–Rhys factor is 12. That makes the band 0.61 eV wide at half its height in the cold, and 0.65 eV at 300 K. The two states' parabolas cross 2.2 eV up, which is the classical barrier to capture without light. Any error in HSE06's gap passes into these energies. Stiff modes rule the phonons' mean energy, so the Huang–Rhys factor is a lower bound. The hole is taken from its band's edge, though by this method it first traps itself in this crystal, by 0.68 eV, which would lower the zero-phonon line by as much. In our tests in GaN, this method's emission peaks were 0.15 to 0.9 eV too low.", "Where La has a partly filled d or f shell, its levels are less sure, since r²SCAN misplaces such a shell. At a charge of −1 the extra electrons spread widely from each of the search's usual starting structures that settled in PBEsol, whose conduction band lies too low. So four distorted starting structures were relaxed again at a k-point where that band lies 0.09 eV higher. None gave a settled structure with those electrons localised in the gap. A DX centre isn't ruled out.", "By this method an electron also traps itself in the perfect crystal, by 0.20 eV, so no more than the rest of its depth binds it to the defect.", "O₂ is taken as no richer than at 1000 K and 1 bar, and all else is at 0 K. With the Fermi level less than 3.02 eV above the valence-band top its energy is below zero, so it would form until it had pushed the Fermi level back."]}, "run_times": {"this_property": ["Our DFT code, HSE06 single point with band energies (10 atoms, 4×4×4 k-mesh, bands at 1 k-point): 28 s on 16 vCPUs (AMD EPYC).", "Our DFT code, r²SCAN single point with band energies, 2 runs (10 atoms, 5×5×5 k-mesh): 5 s (bands at 4 k-points) and 9 s (bands at 16 k-points) on 4 vCPUs.", "Our DFT code, r²SCAN DFPT Γ-point phonons, permittivity and Born charges with their ground state (10 atoms, 4×4×4 k-mesh, further k-points of its own for the field's response): 15 s on 16 vCPUs (AMD EPYC).", "pydefect, finite-size charge corrections, 18 runs: 2 to 3 s each on 4 vCPUs (AMD EPYC), summing to 37 s.", "Our DFT code, r²SCAN single point, 4 runs (60 atoms, 1 k-point): from 16 s (charged cell) to 34 s (spin-polarised) on 4 vCPUs (Intel Xeon), summing to 1.7 min.", "Its runs, timed or not, include those on the perfect crystal, and any on an element, but not those behind its hull of competing phases."]}}